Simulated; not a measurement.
{"formula": "Mg4Pd2In3", "space_group": "C2/m", "property": "plasma frequency and Fermi velocity", "method": {"name": "r²SCAN", "program": "The DFT code and BoltzTraP2 26.3.1", "known_error": "In our tests on 28 metals, its plasma frequencies missed the measured ones by 13% in the median and were mostly too high, most of all in the magnets Fe and FeSn, at 1.7 and 2.6 times the measured."}, "notes": ["BoltzTraP2 interpolated the bands from 894 irreducible k-points. The sums over the Fermi surface are at 300 K, without spin–orbit coupling. The plasma frequency is Drude's, unscreened. All electrons are taken to have one mean free path λ, which isn't calculated. Correlations that make electrons heavier are left out."], "structure": {"cell": {"a": 13.978, "b": 4.596, "c": 5.718, "beta": 99.91}, "sites": [["Mg", "4i", 0.2151, 0, 0.1761], ["Mg", "4i", 0.4134, 0, 0.6379], ["Pd", "4i", 0.4011, 0, 0.1075], ["In", "2a", 0, 0, 0], ["In", "4i", 0.1506, 0, 0.657]], "relaxed_in": "r²SCAN", "starting_structure": "a calculated one from the Alexandria database"}, "values": {"plasma_frequency_eV": 5.17, "rms_fermi_velocity_1e5_m_per_s": 8.96, "resistivity_times_mean_free_path_1e-16_ohm_m2": 17.6, "lowest_plasma_frequency_eV": 4.3, "highest_plasma_frequency_eV": 5.77, "resistivity_times_mean_free_path_along_best_axis_1e-16_ohm_m2": 14.6, "resistivity_times_mean_free_path_along_worst_axis_1e-16_ohm_m2": 23.8}, "ground_state": {"method": "r²SCAN", "program": "dft", "energy_above_hull_meV_per_atom": 5, "magnetic_order": "none"}, "notes_on_the_results": {"notes": ["The plasma frequency is 5.77 eV along b, 5.33 at 24° from [101] and 4.30 at 22° from [10−1], with a root mean square of 5.17. On their own k-mesh, these sums have 0.26 states per eV and atom at the Fermi level.", "The resistivity times λ is 14.6 × 10⁻¹⁶ Ω m² along b, 16.6 at 23° from [101] and 23.8 at 23° from [10−1], with a harmonic mean of 17.6."]}, "run_times": {"this_property": ["r²SCAN single point with band energies, 5 runs (9 atoms, 270 k-points): from 11 s (bands at 119 k-points) to 17 s (bands at 894 k-points) on 16 vCPUs (AMD EPYC), summing to 69 s.", "BoltzTraP2, band interpolation and Boltzmann transport, 3 runs (9 atoms): from 10 s (5 bands, 119 irreducible k-points) to 18 s (6 bands, 894 irreducible k-points) on 4 vCPUs (AMD EPYC), summing to 41 s.", "Together these used 21 vCPU-minutes."]}}